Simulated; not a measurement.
{"material": "amorphous Fe₈₂B₁₄Si₄", "nominal_atomic_percent": {"B": 14.0, "Fe": 82.0, "Si": 4.0}, "how_its_cells_were_made": "The learned potential PET-OMat-S 1.0 cooled 4 melts of about 100 atoms (starting temperature 2400 to 2700 K) at 66 to 74 K/ps, with its pressure corrected to DFT's, to 45% of their starting temperature, and then to 300 K in a few ps. VASP, in r²SCAN at one k-point, with collinear spin from a ferromagnetic start, then relaxed each glass's atoms and volume at 0 K. So fast a quench leaves more disorder than a real glass has, and the composition may really crystallise or unmix.", "cell": "Number 2 of 4. One cell's values scatter about the glass's.", "atoms_in_the_cell": {"B": 14, "Fe": 82, "Si": 4}, "structure": {"method": "A learned potential's quench, relaxed in r²SCAN by VASP.", "cubic_cell_side_angstrom": 10.325, "positions_angstrom": {"B": [[4.24, 5.94, 6.77], [1.68, 7.49, 5.51], [3.8, 1.34, 2.15], [3.72, 9.13, 7.58], [4.24, 4.3, 3.48], [0.97, 6.29, 1.43], [10.26, 5.06, 4.23], [7.73, 7.51, 5.69], [5.13, 1.0, 9.2], [1.58, 5.73, 8.28], [2.1, 1.29, 7.33], [9.1, 1.58, 8.84], [2.63, 7.96, 3.88], [3.99, 3.88, 9.17]], "Fe": [[6.26, 6.89, 9.51], [5.12, 7.61, 7.58], [10.24, 2.98, 10.0], [9.46, 8.68, 3.37], [3.92, 2.18, 0.08], [1.6, 9.31, 7.17], [2.64, 7.14, 7.31], [9.61, 9.27, 8.5], [3.68, 6.03, 9.2], [5.32, 9.21, 9.47], [10.02, 4.94, 8.49], [5.02, 4.87, 0.5], [5.96, 0.82, 0.83], [3.08, 5.76, 2.16], [7.22, 4.46, 1.67], [8.0, 2.41, 0.52], [7.96, 3.06, 8.01], [7.8, 5.63, 4.44], [7.74, 6.08, 7.32], [1.18, 9.33, 4.61], [1.99, 4.65, 10.31], [6.27, 3.76, 4.01], [8.87, 3.79, 3.22], [4.33, 2.32, 7.61], [3.13, 8.31, 9.38], [3.16, 0.36, 8.82], [8.8, 7.0, 9.33], [0.11, 7.18, 7.36], [4.62, 8.0, 3.29], [1.06, 7.05, 9.74], [9.72, 6.95, 5.1], [2.12, 8.1, 1.8], [3.7, 9.87, 1.05], [0.7, 10.06, 2.16], [9.86, 8.12, 0.98], [5.84, 6.51, 5.54], [2.12, 2.78, 8.84], [7.38, 8.5, 7.68], [4.53, 4.15, 5.64], [0.02, 2.77, 7.32], [5.35, 2.87, 2.04], [2.34, 2.74, 5.98], [1.22, 6.55, 3.57], [3.76, 8.5, 5.58], [9.54, 0.4, 0.22], [7.15, 7.99, 3.59], [5.95, 1.67, 5.61], [5.51, 0.25, 3.31], [7.61, 4.84, 9.61], [5.98, 2.93, 9.58], [5.56, 5.83, 2.98], [9.64, 5.25, 0.58], [0.78, 4.31, 2.28], [6.1, 9.06, 5.49], [9.18, 9.1, 5.87], [5.56, 4.87, 8.03], [3.37, 0.47, 5.84], [7.23, 0.66, 9.03], [10.01, 2.08, 1.98], [5.46, 0.04, 7.36], [0.54, 0.85, 5.99], [9.27, 4.57, 6.1], [9.36, 6.3, 2.67], [2.99, 3.33, 2.01], [7.69, 8.95, 10.22], [1.18, 5.35, 6.04], [4.44, 7.29, 0.87], [8.35, 0.74, 6.93], [3.17, 9.99, 3.43], [2.27, 4.19, 4.14], [4.09, 2.22, 4.11], [8.1, 10.12, 2.02], [2.97, 4.52, 7.46], [1.76, 1.46, 0.74], [1.76, 1.59, 3.6], [0.67, 0.87, 8.69], [0.25, 3.07, 4.73], [7.39, 1.91, 2.94], [8.3, 2.43, 5.3], [9.68, 0.84, 3.94], [7.44, 6.85, 1.32], [3.39, 6.18, 4.83]], "Si": [[6.0, 8.92, 1.58], [1.31, 9.49, 10.18], [6.84, 4.11, 6.22], [7.6, 0.12, 4.5]]}}, "density": {"method": "The volume that VASP's r²SCAN gave after the learned potential's quench.", "known_error": "Against 31 measured amorphous metals it was 3% high on average, and its root-mean-square error in a change was 9%.", "g_per_cm3": 7.31}}